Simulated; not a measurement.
{"material": "amorphous Hf₇₉Y₂₁ oxynitride with 46% N", "family": "amorphous high-κ oxides", "design": {"base": "Hf", "second": "Y", "second_percent": 21, "third": null, "third_percent": 0, "fourth": null, "fourth_percent": 0, "nitrogen": 46}, "nominal_atomic_percent": {"Hf": 31.09, "N": 27.89, "O": 32.75, "Y": 8.27}, "method": "One cell of this glass, which learned potentials quenched from the melt and DFT then relaxed. One cell's values scatter about the glass's. Springs kept the hot anions from pairing. So fast a quench leaves more disorder than a real glass has, and the composition may really crystallise or unmix. VASP then calculated the cells in r²SCAN+rVV10 at one k-point, without spin. A cell counts as relaxed if no force is over 0.15 eV/Å. A learned potential proposes how the ions follow a strain or a field, and directions in which it slides are pinned. That can leave one cell's modulus a fifth too high. The moduli are Voigt's averages, an upper bound. Neighbours are counted within 1.32 times the cation's usual distance to its three nearest anions, and their means are over the cations. The mean bond length averages each kind of bond's median. The formation energy is from the elements' crystals and molecules, whose runs had their own cutoff and k-meshes, with no correction. The electrons' responses are plain r²SCAN's. The spectrum is of independent electrons on a finer mesh, with the empty bands raised by HSE06's shift. Tauc's line is fitted where α is 30,000 to 200,000 per cm, and no gap is given where it ends well below the cells' lowest transitions. The index is at 633 nm, from ε∞ in a finite field, with that spectrum's dispersion.", "check_against_measurements": {"summary": "Against measurements on dense films and bulk glasses of oxides and oxynitrides, this method's mean error, and its root-mean-square error in a change, were: density 1% low and 5% (45 cases); Young's modulus 18% low and 21% (29 cases); index 1% high and 3% (34 cases); dielectric constant κ 3% low and 37% (76 cases); Tauc gap 13% low and 23% (31 cases, and 1 with no value). Over amorphous materials of all sorts, they were 1% high and 2% for 50 bond lengths, and 1% high and 13% for 53 coordination numbers. No formation energy or thermal conductivity was compared.", "properties": {"density": {"bar": "met", "least_change_taken_as_resolved": "12%"}, "Young's modulus": {"bar": "missed, with an error in a change of 21% (23% among films), against a bar of 11% and 64% for predicting no change", "least_change_taken_as_resolved": "26%"}, "refractive index": {"bar": "missed, with an error in a change of 4.1% among films, against a bar of 3.5% and 19% for predicting no change", "least_change_taken_as_resolved": "7%"}, "dielectric constant κ": {"bar": "missed, with an error in a change of 37% (45% among films), against a bar of 15% and 90% for predicting no change", "least_change_taken_as_resolved": "57%"}, "Tauc gap": {"bar": "missed, with an error in a change of 23%, against a bar of 9% and 39% for predicting no change", "least_change_taken_as_resolved": "26%"}, "mean bond length": {"bar": "missed, with an error in a change of 2.7% among films, against a bar of 2% and 22% for predicting no change", "least_change_taken_as_resolved": "4%"}, "mean coordination number": {"bar": "missed, with an error in a change of 13% (15% among films), against a bar of 10% and 69% for predicting no change", "least_change_taken_as_resolved": "17%"}}}, "atoms_in_the_cell": {"Hf": 32, "N": 29, "O": 34, "Y": 9}, "density_g_per_cm3": 8.94, "youngs_modulus_gpa": 140.957, "mean_coordination": 5.951, "mean_bond_length_angstrom": 2.177, "formation_energy_ev_per_atom": -2.794, "static_dielectric_constant": 22.662, "refractive_index": 2.419, "tauc_gap_ev": 2.879, "bulk_modulus_gpa": 126.353, "shear_modulus_gpa": 53.634, "electronic_dielectric_constant": 5.482, "hse06_gap_between_levels_at_gamma_ev": 3.147, "failures": [], "structure_from_the_learned_potential": {"cubic_cell_side_angstrom": 11.141, "positions_angstrom": {"Hf": [[9.837, 3.407, 2.032], [7.223, 10.388, 0.201], [2.819, 3.827, 7.428], [2.317, 6.221, 5.101], [3.626, 2.082, 4.624], [5.209, 7.833, 5.268], [4.478, 8.394, 2.389], [0.911, 0.663, 6.868], [0.33, 3.958, 9.275], [9.985, 5.877, 3.784], [2.65, 6.797, 10.073], [4.254, 4.002, 10.696], [5.587, 2.391, 7.972], [8.022, 6.937, 6.161], [5.182, 6.399, 8.148], [5.737, 7.548, 10.974], [10.116, 6.71, 0.323], [0.128, 6.897, 7.144], [7.422, 5.291, 1.371], [7.165, 2.269, 0.126], [2.763, 8.684, 7.379], [1.732, 3.216, 1.38], [7.798, 9.182, 3.576], [8.211, 7.893, 9.232], [9.134, 10.026, 6.282], [1.689, 6.333, 1.886], [1.866, 9.457, 0.916], [5.579, 4.337, 5.685], [10.907, 1.393, 4.201], [10.598, 3.886, 6.307], [6.037, 10.643, 6.005], [0.189, 8.803, 4.198]], "N": [[8.622, 3.819, 0.432], [10.855, 10.625, 5.126], [5.557, 9.346, 0.898], [4.525, 9.358, 6.486], [6.796, 9.131, 9.705], [9.698, 5.705, 5.905], [4.895, 4.469, 7.621], [1.135, 5.072, 6.768], [3.604, 6.858, 3.612], [8.645, 0.736, 10.792], [0.89, 7.549, 0.443], [5.813, 3.862, 0.908], [1.307, 7.598, 8.656], [6.433, 6.095, 5.21], [2.921, 4.934, 0.93], [9.424, 8.096, 4.453], [9.784, 3.524, 8.203], [7.723, 6.583, 10.829], [2.032, 10.546, 8.033], [0.138, 4.888, 1.607], [5.78, 9.061, 3.764], [0.736, 6.669, 3.693], [4.778, 5.88, 10.083], [7.284, 6.441, 8.033], [7.063, 2.766, 9.284], [4.004, 8.052, 9.075], [7.237, 8.813, 5.996], [1.294, 8.019, 5.906], [1.256, 2.431, 7.936]], "O": [[3.757, 6.791, 6.534], [3.3, 7.754, 0.734], [3.879, 2.588, 9.171], [3.196, 10.588, 10.865], [2.299, 4.837, 9.285], [10.253, 1.879, 6.012], [0.621, 10.707, 10.936], [7.856, 0.142, 7.089], [5.392, 3.282, 3.933], [9.713, 8.482, 10.483], [0.328, 1.878, 2.154], [8.37, 4.399, 3.074], [3.859, 2.269, 6.554], [10.689, 3.714, 4.16], [3.385, 4.379, 5.259], [10.378, 10.973, 7.856], [5.761, 6.606, 1.739], [6.594, 1.069, 1.838], [9.036, 6.661, 2.073], [2.922, 2.992, 2.971], [10.331, 5.682, 9.732], [9.634, 8.311, 7.592], [8.456, 9.848, 1.78], [5.775, 0.606, 10.635], [6.72, 2.795, 6.224], [7.88, 10.904, 4.561], [5.122, 0.718, 4.524], [1.714, 1.371, 4.989], [0.412, 9.707, 2.367], [3.191, 2.128, 0.472], [5.437, 0.432, 7.715], [3.167, 9.969, 2.392], [0.677, 2.684, 10.738], [9.206, 1.58, 2.966]], "Y": [[7.111, 1.805, 3.827], [4.471, 4.825, 2.654], [4.487, 0.409, 1.33], [8.877, 1.438, 8.533], [0.106, 9.452, 9.197], [4.773, 10.204, 9.253], [10.134, 0.091, 1.229], [8.204, 4.704, 9.309], [2.133, 1.174, 9.843]]}}, "structure_relaxed_by_dft": {"cubic_cell_side_angstrom": 11.149, "positions_angstrom": {"Hf": [[9.844, 3.327, 1.939], [7.243, 10.37, 0.187], [2.797, 3.841, 7.424], [2.312, 6.227, 5.096], [3.637, 2.125, 4.644], [5.305, 7.938, 5.41], [4.456, 8.36, 2.445], [0.908, 0.668, 6.855], [0.324, 3.977, 9.314], [10.053, 5.714, 3.73], [2.622, 6.796, 10.083], [4.263, 4.009, 10.687], [5.573, 2.426, 7.975], [8.065, 6.932, 6.143], [5.184, 6.424, 8.159], [5.718, 7.562, 11.035], [10.101, 6.781, 0.345], [0.122, 6.923, 7.132], [7.434, 5.29, 1.365], [7.173, 2.248, 0.103], [2.756, 8.708, 7.38], [1.755, 3.189, 1.395], [7.738, 9.19, 3.559], [8.211, 7.896, 9.245], [9.167, 10.009, 6.233], [1.704, 6.324, 1.911], [1.895, 9.458, 0.887], [5.595, 4.383, 5.678], [10.927, 1.415, 4.207], [10.612, 3.885, 6.325], [6.061, 10.726, 6.015], [0.173, 8.814, 4.19]], "N": [[8.614, 3.814, 0.386], [10.905, 10.653, 5.127], [5.63, 9.326, 1.011], [4.548, 9.443, 6.599], [6.749, 9.082, 9.731], [9.726, 5.699, 5.851], [4.874, 4.505, 7.612], [1.14, 5.099, 6.746], [3.447, 6.743, 3.439], [8.679, 0.725, 10.801], [0.922, 7.544, 0.435], [5.817, 3.857, 0.887], [1.277, 7.605, 8.657], [6.458, 6.132, 5.195], [2.895, 4.924, 0.875], [9.387, 8.27, 4.574], [9.793, 3.554, 8.22], [7.742, 6.594, 10.855], [2.016, 10.564, 8.067], [0.115, 4.865, 1.706], [5.694, 9.105, 3.838], [0.688, 6.69, 3.708], [4.79, 5.887, 10.081], [7.294, 6.453, 8.036], [7.079, 2.761, 9.273], [3.957, 8.05, 9.077], [7.184, 8.808, 6.018], [1.3, 8.029, 5.902], [1.251, 2.443, 7.953]], "O": [[3.771, 6.858, 6.481], [3.358, 7.769, 0.701], [3.883, 2.596, 9.184], [3.238, 10.577, 10.857], [2.278, 4.845, 9.263], [10.267, 1.87, 6.048], [0.655, 10.712, 10.936], [7.874, 0.113, 7.057], [5.401, 3.312, 3.941], [9.693, 8.549, 10.516], [0.353, 1.845, 2.155], [8.395, 4.306, 3.016], [3.851, 2.265, 6.574], [10.691, 3.669, 4.184], [3.397, 4.388, 5.298], [10.382, 10.962, 7.823], [5.79, 6.593, 1.775], [6.601, 1.076, 1.837], [9.053, 6.64, 2.118], [2.91, 3.067, 3.004], [10.355, 5.687, 9.819], [9.624, 8.302, 7.599], [8.47, 9.854, 1.811], [5.807, 0.556, 10.653], [6.729, 2.833, 6.236], [7.839, 10.907, 4.545], [5.139, 0.765, 4.528], [1.725, 1.413, 5.002], [0.428, 9.682, 2.345], [3.195, 2.09, 0.498], [5.481, 0.479, 7.737], [3.171, 9.952, 2.387], [0.666, 2.697, 10.766], [9.233, 1.536, 2.959]], "Y": [[7.132, 1.835, 3.801], [4.477, 4.812, 2.616], [4.514, 0.364, 1.341], [8.887, 1.44, 8.484], [0.093, 9.48, 9.193], [4.766, 10.2, 9.187], [10.165, 0.037, 1.24], [8.209, 4.706, 9.312], [2.141, 1.167, 9.856]]}}, "run_times": ["melt and quench on the learned potential PET-MAD-S 1.6 (with VASP's single points, to correct its pressure), 6 runs (99 to 104 atoms): 7,250 to 8,105 s each on 4 vCPUs (AMD EPYC).", "r²SCAN+rVV10 relaxation in VASP, 6 runs (99 to 104 atoms): 667 to 1,182 s each on 16 vCPUs (AMD EPYC, Intel Xeon).", "r²SCAN response to a field in VASP, 4 runs (99 to 104 atoms): 2,129 to 3,837 s each on 16 vCPUs (AMD EPYC).", "r²SCAN+rVV10 force constants in VASP, 4 runs (99 to 104 atoms): 770 to 1,781 s each on 16 vCPUs (AMD EPYC).", "r²SCAN+rVV10 elastic constants in VASP, 6 runs (99 to 104 atoms): 1,049 to 2,178 s each on 16 vCPUs (AMD EPYC, Intel Xeon).", "HSE06 levels in VASP, 4 runs (99 to 104 atoms): 260 to 481 s each on 16 vCPUs (AMD EPYC, Intel Xeon).", "r²SCAN optical spectrum in VASP, 4 runs (99 to 104 atoms): 528 to 1,149 s each on 16 vCPUs (AMD EPYC, Intel Xeon)."]}